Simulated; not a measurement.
{"material": "amorphous SiO₂/largely crystalline HfO₂ with an oxide layer of 75% Na and 25% Li", "family": "dipole layers between amorphous silica and largely crystalline hafnia", "design": {"dopant": "Li", "codopant": "Na", "share": 75}, "added_cations_1e14_per_cm2": {"Li": 1.81, "Na": 5.44}, "method": "Learned potentials made this structure. NEP89 quenched the two films, and PET-MAD relaxed them, and then, with every mass set to 25 u, melted the middle of the stack at 5000 K, held it at 3200 K for 4.5 ps, cooled it to 1400 K in 9 ps and then to 100 K, and relaxed it. r²SCAN at 500 eV (PAW, Γ point, dipole correction) then relaxed it for up to 12 steps, towards 0.12 eV/Å. Atoms tagged 0 stayed where the potentials put them, and those tagged 2 moved as one body. The undoped stacks' and crystalline oxides' values were calculated beforehand in the DFT code, with the same PAW files. A threshold shift is the vacuum step of a blank, which is the same stack with a layer of HfO₂, less this stack's.", "check_against_measurements": "This method missed its check: for six elements, differences between mean shifts were 0.32 V off, where 0.25 was allowed and predicting no change gives 0.44. That supports a large change's direction, and not its size. The other quantities are unchecked. No measured shift was compared for Li. No measured shift was compared for Na.", "limits": "There is no silicon channel, gate metal or fixed charge, and the layer was put at the interface by hand. The potentials have no explicit long-range electrostatics. PET-MAD's energies favour large dipoles more than r²SCAN's do, so it probably exaggerates differences between layers. The slab's free faces can set its gap. The melt's height is fixed by an assumed volume for each oxide, which the added thickness mostly repeats.", "note": "This is one small glass. Its step scatters from glass to glass by 0.6 to 1.2 V, depending on the layer, so only the mean of many is a prediction. A state's shares are as the DFT code divides it among the atoms, and another division would give other shares.", "zero_of_the_shifts": "The blank only adds HfO₂ to HfO₂, which should shift nothing, yet its vacuum step lies 0.26 ± 0.05 V from that of the stack with no layer, for an unknown cause. So the zero of these shifts is unsure by about that much, and those from the blank were mostly more negative than the measured ones.", "threshold_shift_of_all_cells_V": {"mean": -1.454, "standard_error": 0.088, "cells": 125, "mean_from_the_stack_with_no_layer": -1.189}, "r2SCAN": {"vacuum_step_hafnia_less_silica_eV": -0.119, "slab_gap_eV": 4.151, "highest_filled_state_shares": {"O": 0.94, "Si": 0.05, "Hf": 0.0, "Li": 0.0, "Na": 0.01}, "lowest_empty_state_shares": {"O": 0.65, "Si": 0.22, "Hf": 0.03, "Li": 0.0, "Na": 0.1}, "threshold_shift_V": -1.406, "largest_force_left_eV_per_angstrom": 0.111, "dopants": {"Li": {"effective_coordination_number": 3.43, "oxygen_bond_angstrom": 1.951, "share_of_its_oxygens_on_Si": 0.14, "share_of_its_oxygens_on_Hf": 1.0}, "Na": {"effective_coordination_number": 3.53, "oxygen_bond_angstrom": 2.318, "share_of_its_oxygens_on_Si": 0.67, "share_of_its_oxygens_on_Hf": 0.5}}, "Si_O_Si_bridges": 41, "oxygens_on_one_Si": 14, "O_O_bonds": 0}, "structure_from_the_learned_potentials": {"cell_angstrom": [10.5, 10.5, 28.0], "elements": "O Si Si O O O Si O O O O Si O Si Si O Si Si O O O Si Si O O O O O O O O O Si O O O Si Si O O O Si O O O O Si O Si O Si O O O O Si O O Si Si O O Si Si O O Si O Si O O O Hf O O Hf O O Hf O O O Hf Hf Hf O O Hf O O Hf O O Hf O O O Hf O O O O O O Hf Hf O O O O O O O O O O O Hf Hf O O O O O O Hf Hf O O Hf O O Hf Hf Hf O O O O Hf O Hf Hf Hf Li Na Na Na O Na O O O Li Na Na", "tags": "110111100111101011111011101101111001010000000011000001100111110010010000122122112221122122111222111111122111211212221221112122122211222221111221111111111111", "positions_angstrom": [[1.603, 2.536, 9.419], [1.674, 7.898, 9.394], [0.545, 3.571, 8.858], [1.302, 2.534, 12.098], [10.085, 4.005, 10.077], [8.906, 2.891, 14.462], [5.633, 2.168, 14.326], [4.433, 6.752, 5.271], [5.133, 9.379, 5.766], [8.583, 9.612, 10.482], [4.849, 5.488, 9.525], [8.662, 4.339, 10.847], [2.719, 8.674, 10.337], [8.955, 9.348, 6.907], [5.339, 10.406, 12.375], [5.259, 4.156, 5.326], [9.248, 5.321, 15.753], [9.527, 7.011, 11.036], [0.27, 5.509, 15.15], [4.987, 2.126, 9.78], [6.297, 3.627, 13.937], [8.358, 6.497, 8.161], [2.546, 9.769, 11.514], [4.385, 2.395, 15.317], [1.253, 9.645, 12.452], [4.256, 7.725, 7.708], [8.65, 6.754, 9.702], [8.16, 3.486, 12.127], [6.817, 6.023, 8.084], [5.194, 1.456, 12.932], [8.984, 0.206, 13.463], [8.263, 9.737, 16.038], [5.938, 0.924, 9.507], [9.848, 2.943, 7.883], [9.446, 10.3, 8.121], [3.825, 9.789, 12.466], [4.066, 5.213, 5.705], [1.195, 1.708, 10.788], [5.896, 3.523, 7.737], [5.955, 1.586, 5.811], [10.474, 4.151, 5.594], [6.244, 3.152, 6.191], [1.408, 8.662, 7.944], [2.59, 8.597, 5.703], [10.284, 9.016, 5.982], [8.441, 7.936, 7.481], [7.909, 3.851, 13.696], [10.194, 0.981, 10.468], [6.064, 0.06, 6.425], [7.864, 3.404, 6.004], [1.165, 8.214, 6.411], [2.559, 4.74, 5.257], [1.379, 4.453, 7.76], [7.567, 1.231, 9.319], [2.369, 0.601, 10.612], [1.242, 4.994, 6.208], [0.971, 6.608, 6.24], [2.42, 6.479, 9.169], [1.82, 5.137, 15.623], [8.9, 0.342, 9.53], [5.836, 10.37, 10.821], [7.352, 4.332, 9.869], [9.262, 3.897, 6.669], [3.867, 6.323, 8.498], [0.394, 7.603, 10.33], [5.434, 0.229, 7.925], [4.122, 8.143, 6.11], [9.312, 5.567, 11.705], [6.134, 4.733, 8.798], [9.126, 5.378, 7.311], [7.634, 10.082, 6.268], [3.843, 5.244, 7.304], [5.74, 9.952, 18.72], [5.606, 7.616, 20.926], [5.605, 10.339, 20.733], [9.782, 9.762, 12.073], [9.105, 7.616, 20.925], [7.357, 5.13, 22.688], [0.449, 2.289, 17.415], [6.833, 1.319, 15.015], [9.108, 10.339, 20.733], [0.355, 2.689, 22.738], [9.105, 3.837, 22.314], [9.03, 10.224, 18.615], [9.017, 1.048, 15.226], [3.854, 5.13, 22.688], [9.104, 2.365, 20.925], [6.411, 9.827, 15.522], [3.855, 7.938, 22.74], [7.355, 2.688, 22.743], [2.108, 10.126, 18.514], [0.255, 9.25, 18.327], [1.693, 3.866, 16.658], [9.107, 9.086, 22.316], [0.356, 7.938, 22.739], [0.356, 10.38, 22.69], [0.382, 6.352, 19.024], [4.23, 2.134, 17.425], [7.34, 5.858, 18.993], [6.096, 9.571, 13.544], [9.074, 1.38, 17.323], [5.18, 6.015, 16.966], [9.274, 4.077, 16.839], [0.354, 5.13, 22.688], [2.106, 3.836, 22.314], [9.284, 5.242, 18.594], [5.582, 8.515, 16.796], [8.95, 6.507, 16.829], [7.355, 10.379, 22.69], [4.036, 0.985, 19.105], [3.917, 8.934, 18.91], [9.107, 5.09, 20.73], [9.263, 7.913, 12.323], [2.106, 10.339, 20.733], [5.606, 5.09, 20.732], [5.606, 2.365, 20.927], [7.496, 8.915, 18.66], [5.606, 3.836, 22.315], [7.355, 6.501, 21.214], [0.418, 1.471, 15.48], [0.441, 1.093, 19.096], [0.334, 3.812, 18.846], [2.106, 2.364, 20.925], [5.517, 0.525, 17.01], [3.856, 2.689, 22.741], [3.855, 1.25, 21.216], [5.457, 4.943, 18.568], [7.356, 7.938, 22.742], [2.105, 5.09, 20.731], [2.106, 9.086, 22.315], [2.733, 4.93, 14.362], [3.726, 6.284, 19.076], [0.355, 6.5, 21.214], [5.606, 9.086, 22.316], [0.354, 1.25, 21.215], [2.105, 7.616, 20.923], [3.855, 10.38, 22.691], [2.504, 8.987, 16.784], [3.637, 3.757, 18.558], [2.025, 4.975, 18.603], [8.213, 5.274, 14.48], [7.355, 1.25, 21.216], [3.855, 6.501, 21.214], [3.856, 7.603, 17.399], [7.279, 7.366, 17.539], [2.24, 0.178, 15.086], [0.584, 3.211, 13.962], [3.347, 1.39, 8.525], [5.962, 3.275, 17.665], [3.158, 3.827, 12.314], [7.272, 0.928, 19.164], [2.292, 1.269, 17.276], [2.271, 6.227, 16.799], [7.351, 2.104, 17.745], [4.879, 4.91, 15.117], [0.424, 7.767, 16.76]]}, "structure_after_r2SCAN": {"cell_angstrom": [10.5, 10.5, 28.0], "elements": "O Si Si O O O Si O O O O Si O Si Si O Si Si O O O Si Si O O O O O O O O O Si O O O Si Si O O O Si O O O O Si O Si O Si O O O O Si O O Si Si O O Si Si O O Si O Si O O O Hf O O Hf O O Hf O O O Hf Hf Hf O O Hf O O Hf O O Hf O O O Hf O O O O O O Hf Hf O O O O O O O O O O O Hf Hf O O O O O O Hf Hf O O Hf O O Hf Hf Hf O O O O Hf O Hf Hf Hf Li Na Na Na O Na O O O Li Na Na", "tags": "110111100111101011111011101101111001010000000011000001100111110010010000122122112221122122111222111111122111211212221221112122122211222221111221111111111111", "positions_angstrom": [[1.6, 2.514, 9.38], [1.682, 7.858, 9.38], [0.545, 3.571, 8.858], [1.457, 2.316, 12.063], [10.092, 3.998, 10.077], [9.072, 2.682, 14.37], [5.8, 2.001, 14.35], [4.433, 6.752, 5.271], [5.133, 9.379, 5.766], [8.56, 9.599, 10.464], [4.855, 5.495, 9.517], [8.657, 4.293, 10.839], [2.785, 8.539, 10.339], [8.955, 9.348, 6.907], [5.395, 10.334, 12.335], [5.259, 4.156, 5.326], [9.454, 5.07, 15.736], [9.532, 6.967, 11.029], [0.472, 5.223, 15.116], [4.978, 2.092, 9.821], [6.454, 3.466, 13.996], [8.358, 6.497, 8.161], [2.577, 9.715, 11.426], [4.52, 2.16, 15.299], [1.289, 9.588, 12.365], [4.256, 7.725, 7.708], [8.65, 6.743, 9.697], [8.204, 3.381, 12.09], [6.817, 6.023, 8.084], [5.358, 1.39, 12.896], [9.018, 0.035, 13.454], [8.4, 9.53, 15.991], [5.93, 0.896, 9.505], [9.848, 2.943, 7.883], [9.446, 10.3, 8.121], [3.831, 9.862, 12.399], [4.066, 5.213, 5.705], [1.229, 1.609, 10.703], [5.896, 3.523, 7.737], [5.955, 1.586, 5.811], [10.474, 4.151, 5.594], [6.244, 3.152, 6.191], [1.408, 8.662, 7.944], [2.59, 8.597, 5.703], [10.284, 9.016, 5.982], [8.441, 7.936, 7.481], [8.056, 3.682, 13.687], [10.183, 0.974, 10.43], [6.064, 0.06, 6.425], [7.864, 3.404, 6.004], [1.165, 8.214, 6.411], [2.559, 4.74, 5.257], [1.379, 4.453, 7.76], [7.551, 1.226, 9.299], [2.326, 0.448, 10.393], [1.242, 4.994, 6.208], [0.971, 6.608, 6.24], [2.392, 6.439, 9.1], [2.025, 4.844, 15.586], [8.88, 0.334, 9.524], [5.852, 10.298, 10.769], [7.343, 4.31, 9.866], [9.262, 3.897, 6.669], [3.867, 6.323, 8.498], [0.395, 7.565, 10.307], [5.434, 0.229, 7.925], [4.122, 8.143, 6.11], [9.259, 5.534, 11.702], [6.134, 4.733, 8.798], [9.126, 5.378, 7.311], [7.634, 10.082, 6.268], [3.843, 5.244, 7.304], [5.928, 9.672, 18.684], [5.8, 7.303, 20.893], [5.799, 10.026, 20.699], [9.821, 9.711, 12.015], [9.3, 7.302, 20.891], [7.552, 4.816, 22.654], [0.645, 2.007, 17.395], [6.982, 1.12, 14.998], [9.302, 10.026, 20.7], [0.549, 2.376, 22.704], [9.3, 3.523, 22.281], [9.207, 9.929, 18.576], [9.162, 0.868, 15.223], [4.049, 4.817, 22.654], [9.298, 2.052, 20.891], [6.559, 9.605, 15.465], [4.049, 7.625, 22.706], [7.549, 2.375, 22.709], [2.294, 9.847, 18.485], [0.436, 8.972, 18.289], [1.883, 3.59, 16.637], [9.301, 8.772, 22.283], [0.55, 7.624, 22.706], [0.551, 10.067, 22.656], [0.59, 6.058, 18.984], [4.405, 1.867, 17.404], [7.535, 5.559, 18.963], [6.102, 9.439, 13.48], [9.264, 1.124, 17.311], [5.405, 5.758, 16.948], [9.454, 3.807, 16.795], [0.549, 4.817, 22.654], [2.3, 3.522, 22.28], [9.485, 4.961, 18.563], [5.743, 8.265, 16.7], [9.178, 6.248, 16.819], [7.55, 10.065, 22.656], [4.222, 0.694, 19.066], [4.113, 8.641, 18.879], [9.302, 4.776, 20.696], [9.29, 7.876, 12.31], [2.301, 10.025, 20.699], [5.8, 4.777, 20.698], [5.8, 2.052, 20.894], [7.671, 8.621, 18.611], [5.8, 3.523, 22.281], [7.549, 6.188, 21.18], [0.571, 1.248, 15.426], [0.648, 0.802, 19.066], [0.526, 3.524, 18.813], [2.3, 2.051, 20.891], [5.695, 0.264, 16.974], [4.05, 2.376, 22.707], [4.05, 0.936, 21.182], [5.656, 4.659, 18.532], [7.55, 7.624, 22.708], [2.299, 4.776, 20.698], [2.3, 8.772, 22.282], [2.917, 4.601, 14.317], [3.913, 5.996, 19.035], [0.549, 6.187, 21.18], [5.801, 8.773, 22.283], [0.548, 0.936, 21.181], [2.299, 7.303, 20.89], [4.05, 10.066, 22.657], [2.687, 8.717, 16.755], [3.828, 3.473, 18.532], [2.223, 4.695, 18.572], [8.402, 5.085, 14.473], [7.549, 0.937, 21.182], [4.049, 6.188, 21.18], [4.049, 7.335, 17.367], [7.455, 7.063, 17.478], [2.366, -0.096, 15.092], [0.779, 2.999, 13.933], [3.379, 1.487, 8.447], [6.149, 2.991, 17.632], [3.551, 3.183, 12.397], [7.456, 0.634, 19.124], [2.473, 0.978, 17.23], [2.495, 5.946, 16.737], [7.524, 1.822, 17.725], [5.049, 4.865, 15.003], [0.64, 7.492, 16.716]]}, "run_times": ["melt and quench of 2 cells with the learned potential PET-MAD, 64 runs (156 atoms): 2,071 to 7,393 s each on 4 vCPUs (AMD EPYC, Intel Xeon).", "r²SCAN relaxation, 126 runs (156 atoms): 105 to 1,042 s each on 16 vCPUs (AMD EPYC, Intel Xeon).", "HSE06 single point, 4 runs (156 atoms): 309 to 415 s each on 16 vCPUs (AMD EPYC)."]}